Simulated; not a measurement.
{"material": "amorphous SiO₂/largely crystalline HfO₂ with an oxide layer of 50% Eu and 50% La", "family": "dipole layers between amorphous silica and largely crystalline hafnia", "design": {"dopant": "La", "codopant": "Eu", "share": 50}, "added_cations_1e14_per_cm2": {"Eu": 3.63, "La": 3.63}, "method": "Learned potentials made this structure. NEP89 quenched the two films, and PET-MAD relaxed them, and then, with every mass set to 25 u, melted the middle of the stack at 5000 K, held it at 3200 K for 4.5 ps, cooled it to 1400 K in 9 ps and then to 100 K, and relaxed it. r²SCAN in VASP at 420 eV (PAW, Γ point, dipole correction) then relaxed it for up to 12 steps, towards 0.12 eV/Å. Atoms tagged 0 stayed where the potentials put them, and those tagged 2 moved as one body. A threshold shift is the vacuum step of a blank, which is the same stack with a layer of HfO₂, less this stack's. The learned potential is poor for open 4f shells, so it melted Y in place of Eu, and only the DFT relaxation tells the two apart. There Eu is trivalent, with its 4f electrons held in the core, so their levels are left out of the gap. Our DFT code has no PAW file of Eu, Gd or Yb with 4f in the core, so VASP calculated these cells. The undoped ones are our DFT code's.", "check_against_measurements": "This method missed its check: for six elements, differences between mean shifts were 0.32 V off, where 0.25 was allowed and predicting no change gives 0.44. That supports a large change's direction, and not its size. The other quantities are unchecked. No measured shift was compared for Eu.", "limits": "There is no silicon channel, gate metal or fixed charge, and the layer was put at the interface by hand. The potentials have no explicit long-range electrostatics. PET-MAD's energies favour large dipoles more than r²SCAN's do, so it probably exaggerates differences between layers. The slab's free faces can set its gap. The melt's height is fixed by an assumed volume for each oxide, which the added thickness mostly repeats.", "note": "This is one small glass. Its step scatters from glass to glass by 0.6 to 1.2 V, depending on the layer, so only the mean of many is a prediction. A state's shares are of its weight inside VASP's PAW spheres, and another division would give other shares.", "zero_of_the_shifts": "The blank only adds HfO₂ to HfO₂, which should shift nothing, yet its vacuum step lies 0.26 ± 0.05 V from that of the stack with no layer, for an unknown cause. So the zero of these shifts is unsure by about that much, and those from the blank were mostly more negative than the measured ones.", "threshold_shift_of_all_cells_V": {"mean": -0.536, "standard_error": 0.068, "cells": 127, "mean_from_the_stack_with_no_layer": -0.275}, "r2SCAN": {"vacuum_step_hafnia_less_silica_eV": 0.206, "slab_gap_eV": 3.919, "highest_filled_state_shares": {"O": 0.94, "Si": 0.0, "Hf": 0.06, "La": 0.0, "Eu": 0.0}, "lowest_empty_state_shares": {"O": 0.43, "Si": 0.28, "Hf": 0.04, "La": 0.22, "Eu": 0.04}, "threshold_shift_V": -0.94, "largest_force_left_eV_per_angstrom": 0.182, "dopants": {"Eu": {"effective_coordination_number": 4.93, "oxygen_bond_angstrom": 2.284, "share_of_its_oxygens_on_Si": 0.25, "share_of_its_oxygens_on_Hf": 0.7}, "La": {"effective_coordination_number": 4.69, "oxygen_bond_angstrom": 2.375, "share_of_its_oxygens_on_Si": 0.27, "share_of_its_oxygens_on_Hf": 0.68}}, "Si_O_Si_bridges": 44, "oxygens_on_one_Si": 8, "O_O_bonds": 0}, "structure_from_the_learned_potentials": {"cell_angstrom": [10.5, 10.5, 30.0], "elements": "O O Si O O O O O O O Si O O O Si Si O O Si Si O O Si Si O O Si O Si Si O Si Si Si Si Si O Si Si O Si O Si O O O O O Si O O O O O O Si O O O O O O O Si O O Si O O O O O O Hf Hf Hf O O O Hf O O O O O Hf O O O Hf Hf Hf O O O Hf O O O O O Hf O O O O O O O Hf O O O O Hf O Hf O O Hf Hf O O O Hf O O O O O Hf O Hf Hf Hf Hf O Hf O O O Hf O Hf O La Eu La O Eu La O La O O O O O O O O Eu O Eu", "tags": "10100010110100101111011010000011100011111111101011110000100000100001011122112221211122111112122221211212212122121111121221112222222111121112222111111111111111111111", "positions_angstrom": [[8.21, 8.83, 10.293], [10.096, 2.97, 6.386], [1.417, 9.942, 11.595], [10.276, 7.886, 8.509], [8.275, 9.634, 7.865], [0.673, 5.413, 7.627], [8.229, 4.117, 10.776], [6.567, 9.819, 5.72], [1.061, 6.179, 10.099], [4.956, 0.129, 10.433], [7.968, 6.648, 6.735], [8.126, 8.266, 12.788], [10.433, 0.871, 7.93], [6.603, 4.826, 8.727], [7.306, 8.05, 11.414], [10.237, 1.318, 6.375], [5.533, 3.058, 13.303], [1.287, 1.006, 12.144], [0.216, 2.24, 12.011], [1.687, 5.055, 11.111], [8.426, 7.992, 5.879], [3.779, 2.301, 11.539], [5.951, 4.606, 12.933], [3.906, 7.888, 8.285], [2.339, 5.754, 12.425], [9.047, 0.356, 5.751], [1.273, 0.52, 8.761], [5.052, 3.951, 6.905], [8.095, 9.594, 6.253], [8.754, 8.41, 8.817], [5.795, 4.453, 11.273], [4.396, 9.266, 10.973], [3.185, 2.676, 10.054], [2.573, 0.771, 6.221], [4.541, 2.48, 7.356], [5.128, 10.182, 6.386], [2.975, 9.438, 11.801], [3.991, 2.498, 13.177], [9.721, 8.231, 13.348], [7.422, 0.568, 13.233], [6.958, 5.048, 10.304], [5.763, 8.612, 11.797], [3.218, 5.318, 13.771], [2.734, 4.223, 10.187], [2.94, 5.979, 15.179], [2.347, 10.496, 7.657], [7.389, 4.913, 13.5], [4.578, 6.407, 8.136], [8.767, 2.841, 9.849], [0.67, 3.864, 11.784], [7.19, 6.546, 10.862], [9.731, 1.905, 10.773], [7.896, 7.128, 8.304], [5.435, 1.147, 7.068], [3.135, 2.264, 6.56], [9.962, 4.317, 7.348], [7.527, 1.963, 9.436], [4.354, 2.448, 8.962], [2.32, 7.533, 8.046], [6.473, 6.124, 6.377], [8.878, 5.3, 6.625], [1.109, 0.936, 5.54], [4.086, 8.203, 9.831], [0.96, 6.769, 8.521], [9.624, 3.639, 8.795], [4.681, 8.892, 7.271], [5.628, 5.337, 7.528], [1.899, 1.837, 9.528], [3.78, 10.468, 5.462], [0.299, 9.035, 12.351], [4.795, 5.624, 13.401], [1.077, 9.96, 9.984], [5.67, 5.689, 22.528], [6.925, 2.187, 24.109], [0.043, 5.689, 17.333], [3.119, 10.386, 19.024], [8.393, 5.692, 22.714], [5.671, 2.188, 22.527], [5.633, 0.439, 24.484], [8.823, 5.879, 20.028], [5.631, 7.444, 24.483], [9.541, 0.415, 20.911], [10.345, 4.487, 15.678], [1.986, 8.634, 19.914], [0.378, 3.94, 24.475], [9.509, 7.44, 23.002], [3.617, 2.192, 19.1], [9.548, 7.611, 20.916], [9.678, 2.48, 18.182], [3.386, 3.637, 17.718], [0.196, 9.215, 16.655], [6.927, 9.186, 24.109], [3.02, 3.654, 13.752], [3.145, 2.19, 22.723], [5.673, 9.185, 22.526], [9.507, 3.94, 23.001], [0.379, 0.439, 24.476], [0.198, 6.266, 19.248], [8.395, 9.189, 22.715], [9.602, 9.161, 14.714], [4.605, 8.896, 18.833], [4.257, 7.442, 23.013], [0.803, 7.329, 16.529], [8.074, 7.438, 24.532], [2.819, 3.94, 24.535], [5.106, 3.732, 16.871], [5.631, 3.942, 24.484], [1.318, 4.255, 17.896], [8.072, 3.94, 24.528], [1.67, 9.189, 24.109], [3.83, 5.477, 18.827], [0.377, 7.44, 24.476], [5.65, 8.456, 16.357], [2.094, 9.554, 17.233], [8.729, 0.802, 14.712], [10.066, 6.692, 13.502], [6.119, 10.063, 17.622], [0.421, 5.684, 22.519], [6.892, 6.84, 20.177], [1.671, 5.688, 24.108], [6.926, 5.69, 24.109], [4.279, 3.923, 20.981], [4.355, 7.264, 20.94], [9.844, 9.21, 18.345], [9.508, 0.441, 23.003], [3.143, 9.192, 22.723], [2.818, 0.44, 24.538], [3.143, 5.691, 22.722], [0.418, 2.188, 22.521], [8.074, 0.438, 24.53], [4.259, 0.441, 23.014], [7.136, 9.462, 19.211], [5.303, 2.207, 20.243], [0.082, 9.337, 20.201], [5.845, 8.707, 20.412], [4.259, 3.942, 23.012], [2.274, 2.456, 16.436], [5.339, 5.485, 20.243], [6.348, 1.472, 18.707], [0.42, 9.185, 22.521], [8.391, 2.189, 22.715], [1.672, 2.189, 24.107], [2.817, 7.44, 24.536], [0.213, 2.672, 16.564], [6.555, 3.964, 19.749], [2.088, 6.388, 20.416], [2.803, 0.515, 15.623], [6.412, 1.528, 11.325], [4.538, 0.29, 20.74], [10.468, 2.208, 20.179], [5.747, 9.45, 14.337], [8.634, 5.42, 18.04], [7.27, 3.277, 17.485], [0.255, 0.69, 15.807], [9.881, 2.321, 13.375], [9.469, 4.147, 20.838], [7.286, 0.118, 15.983], [8.703, 2.515, 15.658], [4.271, 0.387, 17.251], [3.53, 9.048, 14.842], [4.049, 1.077, 13.881], [9.482, 4.625, 13.7], [1.328, 0.583, 19.599], [3.48, 7.734, 16.454]]}, "structure_after_r2SCAN": {"cell_angstrom": [10.5, 10.5, 30.0], "elements": "O O Si O O O O O O O Si O O O Si Si O O Si Si O O Si Si O O Si O Si Si O Si Si Si Si Si O Si Si O Si O Si O O O O O Si O O O O O O Si O O O O O O O Si O O Si O O O O O O Hf Hf Hf O O O Hf O O O O O Hf O O O Hf Hf Hf O O O Hf O O O O O Hf O O O O O O O Hf O O O O Hf O Hf O O Hf Hf O O O Hf O O O O O Hf O Hf Hf Hf Hf O Hf O O O Hf O Hf O La Eu La O Eu La O La O O O O O O O O Eu O Eu", "tags": "10100010110100101111011010000011100011111111101011110000100000100001011122112221211122111112122221211212212122121111121221112222222111121112222111111111111111111111", "positions_angstrom": [[8.159, 8.849, 10.259], [10.096, 2.97, 6.386], [1.341, 9.967, 11.598], [10.276, 7.886, 8.509], [8.275, 9.634, 7.865], [0.673, 5.413, 7.627], [8.181, 4.213, 10.798], [6.567, 9.819, 5.72], [1.004, 6.183, 10.077], [4.791, 0.153, 10.286], [7.968, 6.648, 6.735], [8.0, 8.295, 12.716], [10.433, 0.871, 7.93], [6.603, 4.826, 8.727], [7.189, 8.115, 11.36], [10.237, 1.318, 6.375], [5.393, 3.147, 13.288], [1.215, 1.035, 12.142], [0.119, 2.258, 12.011], [1.606, 5.045, 11.079], [8.426, 7.992, 5.879], [3.717, 2.305, 11.506], [5.708, 4.717, 12.896], [3.906, 7.888, 8.285], [2.127, 5.766, 12.43], [9.047, 0.356, 5.751], [1.273, 0.52, 8.761], [5.052, 3.951, 6.905], [8.095, 9.594, 6.253], [8.754, 8.41, 8.817], [5.661, 4.507, 11.231], [4.293, 9.306, 10.91], [3.151, 2.703, 10.026], [2.573, 0.771, 6.221], [4.541, 2.48, 7.356], [5.128, 10.182, 6.386], [2.905, 9.462, 11.788], [3.878, 2.532, 13.146], [9.57, 8.294, 13.279], [7.15, 0.607, 13.044], [6.866, 5.098, 10.311], [5.664, 8.707, 11.723], [2.942, 5.29, 13.792], [2.708, 4.253, 10.172], [2.568, 5.851, 15.231], [2.347, 10.496, 7.657], [7.105, 5.208, 13.419], [4.578, 6.407, 8.136], [8.71, 2.914, 9.859], [0.592, 3.839, 11.658], [7.014, 6.623, 10.791], [9.609, 1.92, 10.784], [7.896, 7.128, 8.304], [5.435, 1.147, 7.068], [3.135, 2.264, 6.56], [9.962, 4.317, 7.348], [7.439, 2.115, 9.386], [4.354, 2.448, 8.962], [2.32, 7.533, 8.046], [6.473, 6.124, 6.377], [8.878, 5.3, 6.625], [1.109, 0.936, 5.54], [4.022, 8.175, 9.832], [0.96, 6.769, 8.521], [9.624, 3.639, 8.795], [4.681, 8.892, 7.271], [5.628, 5.337, 7.528], [1.876, 1.861, 9.488], [3.78, 10.468, 5.462], [0.189, 9.107, 12.333], [4.5, 5.66, 13.397], [1.045, 9.976, 9.979], [4.848, 6.043, 22.204], [6.103, 2.541, 23.786], [-0.644, 5.844, 17.172], [2.427, 10.688, 18.781], [7.571, 6.046, 22.391], [4.849, 2.542, 22.204], [4.811, 0.793, 24.16], [8.05, 6.19, 19.766], [4.809, 7.798, 24.16], [8.841, 0.783, 20.598], [9.784, 4.681, 15.518], [1.227, 8.928, 19.679], [-0.444, 4.294, 24.152], [8.688, 7.794, 22.679], [2.916, 2.582, 18.718], [8.759, 7.949, 20.605], [8.891, 2.735, 17.883], [2.717, 3.969, 17.275], [-0.317, 9.328, 16.545], [6.105, 9.54, 23.786], [2.819, 3.627, 13.664], [2.324, 2.544, 22.4], [4.852, 9.539, 22.202], [8.686, 4.294, 22.678], [-0.443, 0.793, 24.153], [-0.558, 6.453, 19.063], [7.573, 9.543, 22.392], [9.324, 9.222, 14.61], [3.948, 9.205, 18.595], [3.435, 7.796, 22.69], [0.287, 7.433, 16.481], [7.253, 7.792, 24.209], [1.998, 4.294, 24.212], [4.475, 3.908, 16.521], [4.81, 4.296, 24.161], [0.591, 4.364, 17.78], [7.25, 4.294, 24.204], [0.848, 9.543, 23.785], [3.141, 5.882, 18.38], [-0.444, 7.794, 24.153], [5.157, 8.667, 16.294], [1.558, 9.72, 17.038], [8.246, 0.906, 14.656], [9.965, 6.767, 13.384], [5.497, 10.393, 17.467], [-0.401, 6.038, 22.196], [6.121, 7.142, 19.869], [0.849, 6.042, 23.784], [6.105, 6.044, 23.785], [3.439, 4.319, 20.65], [3.588, 7.579, 20.626], [9.138, 9.367, 18.109], [8.686, 0.795, 22.68], [2.321, 9.546, 22.4], [1.997, 0.794, 24.215], [2.322, 6.045, 22.398], [-0.404, 2.542, 22.198], [7.252, 0.792, 24.207], [3.437, 0.795, 22.691], [6.454, 9.825, 19.084], [4.518, 2.577, 19.916], [-0.671, 9.667, 19.954], [5.15, 8.964, 20.173], [3.438, 4.296, 22.688], [1.621, 2.708, 16.105], [4.555, 5.814, 19.898], [5.637, 1.785, 18.465], [-0.402, 9.539, 22.198], [7.569, 2.543, 22.391], [0.85, 2.543, 23.784], [1.996, 7.794, 24.213], [-0.418, 2.854, 16.358], [5.729, 4.287, 19.412], [1.336, 6.688, 20.138], [2.206, 0.665, 15.348], [6.241, 1.588, 11.205], [3.703, 0.685, 20.443], [9.856, 2.606, 19.85], [5.206, 9.52, 14.258], [7.915, 5.673, 17.79], [6.628, 3.539, 17.206], [-0.389, 0.831, 15.774], [9.802, 2.381, 13.375], [8.625, 4.455, 20.555], [6.745, 0.31, 15.842], [8.147, 2.718, 15.322], [3.636, 0.657, 17.017], [3.02, 9.103, 14.718], [3.883, 1.115, 13.85], [9.2, 4.72, 13.449], [0.609, 0.859, 19.196], [3.011, 7.847, 16.509]]}, "run_times": ["melt and quench of 2 cells with the learned potential PET-MAD, 64 runs (164 atoms): 2,066 to 4,894 s each on 4 vCPUs (AMD EPYC, Intel Xeon).", "r²SCAN relaxation in VASP, 127 runs (164 atoms): 2,316 to 6,812 s each on 16 vCPUs (AMD EPYC, Intel Xeon).", "HSE06 single point in VASP, 4 runs (164 atoms): 1,960 to 2,099 s each on 16 vCPUs (AMD EPYC)."]}